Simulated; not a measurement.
{"series": "Ions by the loss of X from In(OMe2)X3, in the gas", "what_changes": "the ligand X", "about": "These values are gathered from the members' own records, and the series may have further members that aren't given here. A pair of members is compared in the methods that have both. The methods disagree on it if two put it in opposite orders, each by more than any stated margin, and it's otherwise too close to tell if one is within that margin. Signs are counted likewise. A percentage is null where the mean size is within the margin. Agreement between methods doesn't show that they're right.", "quantities": [{"quantity": "the threshold at 0 K of dissociative attachment, with the electron on what is lost, in eV", "methods_and_checks": ["A threshold is the least energy that an electron has to bring for the parts at rest, with no barrier or resonance calculated, and a negative one means that the step gives out energy. Single points in PySCF, in a triple-zeta basis with diffuse functions (quadruple zeta for CCSD(T)), on ωB97X-D3(BJ) structures, with a shared spin–orbit shift and, unless the value is vertical, zero-point energy. A member may never have been made. Each ion has the lowest form that any start reached. Other isomers weren't searched for, and may lie lower. Thresholds of attachment aren't checked against measurements."], "members": [{"member": "e⁻ + InH3(OMe2) → InH2(OMe2) + H⁻ (X = H)", "ωB97M-V": 2.4, "PBE0-D3(BJ)": 2.42, "r²SCAN-D4": 2.35, "B2GP-PLYP-D3(BJ)": 2.55, "CCSD(T)": 2.43}, {"member": "e⁻ + InMe3(OMe2) → InMe2(OMe2) + CH3⁻ (X = Me)", "ωB97M-V": 2.8, "PBE0-D3(BJ)": 2.78, "r²SCAN-D4": 2.65, "B2GP-PLYP-D3(BJ)": 2.81, "CCSD(T)": 2.78}, {"member": "e⁻ + InF3(OMe2) → InF2(OMe2) + F⁻ (X = F)", "ωB97M-V": 1.38, "PBE0-D3(BJ)": 1.33, "r²SCAN-D4": 1.35, "B2GP-PLYP-D3(BJ)": 1.33, "CCSD(T)": 1.47}, {"member": "e⁻ + InCl3(OMe2) → InCl2(OMe2) + Cl⁻ (X = Cl)", "ωB97M-V": 0.41, "PBE0-D3(BJ)": 0.37, "r²SCAN-D4": 0.32, "B2GP-PLYP-D3(BJ)": 0.42, "CCSD(T)": 0.47}, {"member": "e⁻ + InBr3(OMe2) → InBr2(OMe2) + Br⁻ (X = Br)", "ωB97M-V": 0.14, "PBE0-D3(BJ)": 0.11, "r²SCAN-D4": 0.05, "B2GP-PLYP-D3(BJ)": 0.19, "CCSD(T)": 0.18}], "agreement": {"margin": 0.05, "all methods": {"on_each_member's_sign": {"agree": 4, "disagree": 0, "too_close_to_tell": 1}, "on_each_pair's_order": {"agree": 10, "disagree": 0}}, "PBE0-D3(BJ) against ωB97M-V": {"on_each_member's_sign": {"agree": 5, "disagree": 0}, "on_each_pair's_order": {"agree": 10, "disagree": 0}, "mean_difference": -0.024, "mean_absolute_difference_as_percent_of_the_mean_size": 2.2, "mean_absolute_difference_in_changes_between_members_as_percent_of_their_mean_size": 2.2}, "r²SCAN-D4 against ωB97M-V": {"on_each_member's_sign": {"agree": 4, "disagree": 0, "too_close_to_tell": 1}, "on_each_pair's_order": {"agree": 10, "disagree": 0}, "mean_difference": -0.082, "mean_absolute_difference_as_percent_of_the_mean_size": 5.8, "mean_absolute_difference_in_changes_between_members_as_percent_of_their_mean_size": 3.8}, "B2GP-PLYP-D3(BJ) against ωB97M-V": {"on_each_member's_sign": {"agree": 5, "disagree": 0}, "on_each_pair's_order": {"agree": 10, "disagree": 0}, "mean_difference": 0.034, "mean_absolute_difference_as_percent_of_the_mean_size": 3.8, "mean_absolute_difference_in_changes_between_members_as_percent_of_their_mean_size": 6.0}, "CCSD(T) against ωB97M-V": {"on_each_member's_sign": {"agree": 5, "disagree": 0}, "on_each_pair's_order": {"agree": 10, "disagree": 0}, "mean_difference": 0.04, "mean_absolute_difference_as_percent_of_the_mean_size": 3.4, "mean_absolute_difference_in_changes_between_members_as_percent_of_their_mean_size": 3.4}}}, {"quantity": "the threshold at 0 K of dissociative ionisation, in eV", "methods_and_checks": ["A threshold is the least energy that an electron has to bring for the parts at rest, with no barrier or resonance calculated, and a negative one means that the step gives out energy. Single points in PySCF, in a triple-zeta basis with diffuse functions (quadruple zeta for CCSD(T)), on ωB97X-D3(BJ) structures, with a shared spin–orbit shift and, unless the value is vertical, zero-point energy. A member may never have been made. Each ion has the lowest form that any start reached. Other isomers weren't searched for, and may lie lower. The check that follows covers only the members that are marked as within it. On 16 measured thresholds of dissociative ionisation (of halomethanes, three hydrides and three carbonyls), ωB97M-V is off by a mean of 0.25 eV (2.1%), which passes the limit of 3% that was set beforehand, as do its trends."], "members": [{"member": "e⁻ + InH3(OMe2) → InH2(OMe2)⁺ + H + 2 e⁻ (X = H)", "ωB97M-V": 8.7, "PBE0-D3(BJ)": 8.58, "r²SCAN-D4": 8.69, "B2GP-PLYP-D3(BJ)": 8.54, "CCSD(T)": 8.69}, {"member": "e⁻ + InMe3(OMe2) → InMe2(OMe2)⁺ + CH3 + 2 e⁻ (X = Me)", "ωB97M-V": 7.86, "PBE0-D3(BJ)": 7.72, "r²SCAN-D4": 7.63, "B2GP-PLYP-D3(BJ)": 7.72, "CCSD(T)": 7.87}, {"member": "e⁻ + InCl3(OMe2) → InCl2(OMe2)⁺ + Cl + 2 e⁻ (X = Cl)", "ωB97M-V": 10.9, "PBE0-D3(BJ)": 10.83, "r²SCAN-D4": 10.94, "B2GP-PLYP-D3(BJ)": 10.83, "CCSD(T)": 10.9}, {"member": "e⁻ + InBr3(OMe2) → InBr2(OMe2)⁺ + Br + 2 e⁻ (X = Br)", "ωB97M-V": 10.12, "PBE0-D3(BJ)": 10.15, "r²SCAN-D4": 10.25, "B2GP-PLYP-D3(BJ)": 10.15, "CCSD(T)": 10.18}], "agreement": {"margin": 0.05, "all methods": {"on_each_member's_sign": {"agree": 4, "disagree": 0}, "on_each_pair's_order": {"agree": 6, "disagree": 0}}, "PBE0-D3(BJ) against ωB97M-V": {"on_each_member's_sign": {"agree": 4, "disagree": 0}, "on_each_pair's_order": {"agree": 6, "disagree": 0}, "mean_difference": -0.075, "mean_absolute_difference_as_percent_of_the_mean_size": 1.0, "mean_absolute_difference_in_changes_between_members_as_percent_of_their_mean_size": 5.3}, "r²SCAN-D4 against ωB97M-V": {"on_each_member's_sign": {"agree": 4, "disagree": 0}, "on_each_pair's_order": {"agree": 6, "disagree": 0}, "mean_difference": -0.0175, "mean_absolute_difference_as_percent_of_the_mean_size": 1.1, "mean_absolute_difference_in_changes_between_members_as_percent_of_their_mean_size": 10.7}, "B2GP-PLYP-D3(BJ) against ωB97M-V": {"on_each_member's_sign": {"agree": 4, "disagree": 0}, "on_each_pair's_order": {"agree": 6, "disagree": 0}, "mean_difference": -0.085, "mean_absolute_difference_as_percent_of_the_mean_size": 1.1, "mean_absolute_difference_in_changes_between_members_as_percent_of_their_mean_size": 6.1}, "CCSD(T) against ωB97M-V": {"on_each_member's_sign": {"agree": 4, "disagree": 0}, "on_each_pair's_order": {"agree": 6, "disagree": 0}, "mean_difference": 0.015, "mean_absolute_difference_as_percent_of_the_mean_size": 0.2, "mean_absolute_difference_in_changes_between_members_as_percent_of_their_mean_size": 2.1}}}, {"quantity": "the threshold at 0 K of dissociative attachment, with the electron on what remains, in eV", "methods_and_checks": ["A threshold is the least energy that an electron has to bring for the parts at rest, with no barrier or resonance calculated, and a negative one means that the step gives out energy. Single points in PySCF, in a triple-zeta basis with diffuse functions (quadruple zeta for CCSD(T)), on ωB97X-D3(BJ) structures, with a shared spin–orbit shift and, unless the value is vertical, zero-point energy. A member may never have been made. Each ion has the lowest form that any start reached. Other isomers weren't searched for, and may lie lower. Thresholds of attachment aren't checked against measurements."], "members": [{"member": "e⁻ + InH3(OMe2) → InH2(OMe2)⁻ (as loosely held pieces) + H (X = H)", "note": "InH2(OMe2)⁻ has 1 stretched or broken In–O bond (4.46 Å). Without the long bond, its pieces are InH2 (Hirshfeld charge -0.90) and C2H6O (Hirshfeld charge -0.10). So this value isn't comparable with an intact ion's. In ωB97M-V the form found of InH2(OMe2)⁻ lies 1.54 eV above InH(OMe)⁻ and CH4, which were calculated separately, so it's at best metastable, and a loose complex of those would be lower.", "ωB97M-V": 2.05, "PBE0-D3(BJ)": 1.9, "r²SCAN-D4": 1.98, "B2GP-PLYP-D3(BJ)": 2.01, "CCSD(T)": 2.01}, {"member": "e⁻ + InMe3(OMe2) → InMe2(OMe2)⁻ (as loosely held pieces) + CH3 (X = Me)", "note": "InMe2(OMe2)⁻ has 1 stretched or broken In–O bond (4.41 Å). Without the long bond, its pieces are C2H6In (Hirshfeld charge -0.97) and C2H6O (Hirshfeld charge -0.03). So this value isn't comparable with an intact ion's. In ωB97M-V the form found of InMe2(OMe2)⁻ lies 1.33 eV above InMe(OMe)⁻ and C2H6, which were calculated separately, so it's at best metastable, and a loose complex of those would be lower.", "ωB97M-V": 1.84, "PBE0-D3(BJ)": 1.71, "r²SCAN-D4": 1.57, "B2GP-PLYP-D3(BJ)": 1.76, "CCSD(T)": 1.77}, {"member": "e⁻ + InCl3(OMe2) → InCl2(OMe2)⁻ + Cl (X = Cl)", "ωB97M-V": 1.15, "PBE0-D3(BJ)": 1.11, "r²SCAN-D4": 1.16, "B2GP-PLYP-D3(BJ)": 1.05, "CCSD(T)": 1.13}, {"member": "e⁻ + InBr3(OMe2) → InBr2(OMe2)⁻ + Br (X = Br)", "ωB97M-V": 0.49, "PBE0-D3(BJ)": 0.54, "r²SCAN-D4": 0.6, "B2GP-PLYP-D3(BJ)": 0.51, "CCSD(T)": 0.52}], "agreement": {"margin": 0.05, "all methods": {"on_each_member's_sign": {"agree": 4, "disagree": 0}, "on_each_pair's_order": {"agree": 6, "disagree": 0}}, "PBE0-D3(BJ) against ωB97M-V": {"on_each_member's_sign": {"agree": 4, "disagree": 0}, "on_each_pair's_order": {"agree": 6, "disagree": 0}, "mean_difference": -0.0675, "mean_absolute_difference_as_percent_of_the_mean_size": 6.7, "mean_absolute_difference_in_changes_between_members_as_percent_of_their_mean_size": 12.8}, "r²SCAN-D4 against ωB97M-V": {"on_each_member's_sign": {"agree": 4, "disagree": 0}, "on_each_pair's_order": {"agree": 6, "disagree": 0}, "mean_difference": -0.055, "mean_absolute_difference_as_percent_of_the_mean_size": 8.3, "mean_absolute_difference_in_changes_between_members_as_percent_of_their_mean_size": 22.7}, "B2GP-PLYP-D3(BJ) against ωB97M-V": {"on_each_member's_sign": {"agree": 4, "disagree": 0}, "on_each_pair's_order": {"agree": 6, "disagree": 0}, "mean_difference": -0.05, "mean_absolute_difference_as_percent_of_the_mean_size": 4.3, "mean_absolute_difference_in_changes_between_members_as_percent_of_their_mean_size": 7.4}, "CCSD(T) against ωB97M-V": {"on_each_member's_sign": {"agree": 4, "disagree": 0}, "on_each_pair's_order": {"agree": 6, "disagree": 0}, "mean_difference": -0.025, "mean_absolute_difference_as_percent_of_the_mean_size": 2.9, "mean_absolute_difference_in_changes_between_members_as_percent_of_their_mean_size": 6.0}}}]}